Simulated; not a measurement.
{"formula": "HfTa2Ga", "space_group": "Cmcm", "property": "optical response and colour of a metal", "method": {"name": "r²SCAN", "program": "dft", "known_error": "In our tests on 21 metals, its reflectance near 633 nm missed the measured one by 4 percentage points in the median, but by 19 to 28 in copper, TiN and AuAl₂, and in an earlier test by 38 in VN."}, "notes": ["The spectrum is that of independent particles, without local fields or spin–orbit coupling. The free electrons' damping isn't calculated, but taken as 0.1 eV. The transitions between bands are smeared by 0.1 eV, and their lifetimes, which would smooth peaks and dips, are left out.", "A reflectance is a flat surface's at normal incidence, and the colour is that of its mirror reflection in daylight. They and ε are means over polarisations. The film is free-standing and has that mean ε, and the sunlight is AM1.5G. The sphere is far smaller than the wavelength, and a value for a range is a mean over photon energy.", "The lowest plasmon is taken as the first energy at which ε₁ rises through zero with an ε₂ under 2, or under 5 if that zero is sharp. The strongest peak of energy loss can lie far higher. Over 8 eV ε₁ often grazes zero, so the plasmon can be many eV wide, and another zero could have counted. Its energy hasn't been tested against measurement."], "structure": {"cell": {"a": 4.192, "b": 19.672, "c": 3.594}, "sites": [["Hf", "4c", 0, 0.195, 0.25], ["Ta", "4c", 0, 0.5575, 0.25], ["Ta", "4c", 0, 0.9386, 0.25], ["Ga", "4c", 0, 0.3368, 0.25]], "relaxed_in": "r²SCAN", "starting_structure": "a calculated one from the Alexandria database"}, "values": {"unscreened_plasma_energy_of_free_electrons_eV": 4.3, "least_unscreened_plasma_energy_over_polarisations_eV": 2.83, "polarisation_of_plasmon_and_onset": "along c", "lowest_plasmon_eV": 19.27, "interband_onset_eV": null, "reflectance_percent": {"450 nm": 45, "550 nm": 52, "633 nm": 57, "650 nm": 58}, "permittivity_at_633_nm": {"ε1": -4.3, "ε2": 19}, "interband_ε2": {"0.5 eV": 86, "0.75 eV": 53, "1 eV": 30, "1.25 eV": 23, "1.5 eV": 27, "2 eV": 18, "3 eV": 13, "5 eV": 11}, "plasmonic_quality_−ε1/ε2_at_633_nm": 0.22, "colour_CIELAB": {"L*": 77, "a*": 2, "b*": 7, "C*": 8}, "sunlight_absorbed_by_an_opaque_piece_percent": 40, "daylight_through_a_10_nm_film_percent": 28, "width_of_hyperbolic_range_eV": 0.0, "absorption_of_a_small_sphere_in_water_um2_per_um3": {"400 to 700 nm": 17, "700 to 1350 nm": 5.2}, "mean_interband_ε2_from_800_to_2500_nm": 39}, "ground_state": {"method": "r²SCAN", "program": "dft", "energy_above_hull_meV_per_atom": 75, "magnetic_order": "none"}, "notes_on_the_results": {"notes": ["The free electrons' plasma energy is 4.30 eV (4.0 along a, 2.8 along b and 5.6 along c). The plasmon is given for light polarised along c, where the crystal conducts best. That polarisation's ε₁ first rises through zero at 2.23 eV, but with an ε₂ of 12 that is too damped to count as a plasmon. The lowest zero that is sharp, or has little loss, is the plasmon at 19.27 eV.", "For light polarised along c, the ε₂ of the transitions between bands is already over 1 at 0.3 eV, the lowest energy that is looked at, so no onset is given. A clear window, in which it stays under 1 just above the plasmon, is looked for only where the plasmon lies under 5 eV.", "At 633 nm, depending on the polarisation, it reflects 57% along a, 61% along b and 54% along c, a contrast of 7 points.", "The absorption of a small sphere of it in water has no strong, clear peak between 0.5 and 5 eV, but rises to 41 μm² per μm³ by 5 eV. The sphere's plasmon needs ε₁ near −3.5 and a small ε₂.", "From 4.53 eV to 7.05 eV, ε₁ is negative for one polarisation and positive for another, and that is the widest of several such stretches. But to count as hyperbolic it has to be larger in size than ε₂ in both, and no such range is 0.05 eV wide. Within that stretch it comes nearest at 5.75 eV, where ε is −2.8 + 11i along a, 2.0 + 7.7i along b and −2.4 + 10i along c."]}, "run_times": {"this_property": ["r²SCAN single point with independent-particle optics (8 atoms, 480 k-points, 142 bands, k·p interpolation between the k-points): 2.6 min on 4 vCPUs (AMD EPYC)."]}}